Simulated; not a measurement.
{"formula": "Rb2Mg(SeO4)2·6H2O", "space_group": "P2_1/c", "property": "Bader charges", "method": {"name": "r²SCAN, with Bader's analysis of the density", "program": "our DFT code", "known_error": "In our tests on over 100 crystals, our DFT code's and VASP's mean charges of an element differed by 0.01 e in the median, and by about 0.3 e at most, in perchlorates, where our DFT code's match a calculation with all the electrons."}, "notes": ["Sites are numbered by element in the order of the structure's list, and are given only where an element's atoms differ by 0.05 e or more.", "A Bader charge is not an oxidation state: in a salt it's usually smaller, and in an alloy it also counts how the atoms share the space.", "Our own script averages the atoms' charges, and gives any maximum of the density on a bond between two like atoms of a non-metal or metalloid to those atoms.", "The remaining notes are on the crystal's structure and ground state.", "The gap in r²SCAN is typically 20 to 30% too narrow, by our tests."], "structure": {"cell": {"a": 6.348, "b": 12.575, "c": 9.351, "beta": 104.97}, "sites": [["Rb", "4e", 0.3382, 0.1559, 0.6322], ["Mg", "2a", 0, 0, 0], ["H", "4e", -0.0057, 0.1841, 0.8534], ["H", "4e", 0.0737, 0.5949, 0.7664], ["H", "4e", 0.0927, 0.1255, 0.2401], ["H", "4e", 0.3153, 0.0884, 0.2091], ["H", "4e", 0.3294, 0.6385, 0.5258], ["H", "4e", 0.3374, 0.5575, 0.401], ["Se", "4e", 0.2721, 0.6373, 0.0956], ["O", "4e", 0.0195, 0.109, 0.8336], ["O", "4e", 0.0406, 0.68, 0.1258], ["O", "4e", 0.1632, 0.1078, 0.1616], ["O", "4e", 0.2256, 0.5675, 0.9423], ["O", "4e", 0.2889, 0.5656, 0.4918], ["O", "4e", 0.403, 0.5606, 0.2335], ["O", "4e", 0.431, 0.7395, 0.0867]], "relaxed_in": "r²SCAN", "starting_structure": "a measured one from the Crystallography Open Database"}, "values": {"mean_charges_e": {"Rb": 0.9, "Mg": 1.78, "H": 0.64, "Se": 2.95, "O": -1.22}, "charges_of_unlike_sites_e": {"O1": -1.32, "O2": -1.16, "O3": -1.31, "O4": -1.15, "O5": -1.32, "O6": -1.16, "O7": -1.16}, "mean_basin_volumes_Å3": {"Rb": 27.6, "Mg": 4.6, "H": 1.7, "Se": 8.7, "O": 18.4}}, "ground_state": {"method": "r²SCAN", "program": "our DFT code", "energy_above_hull_meV_per_atom": 0, "magnetic_order": "none"}, "run_times": {"this_property": ["Our DFT code, r²SCAN single point with Bader charges (62 atoms, 63 k-points): 31 s on 16 vCPUs (AMD EPYC)."]}}